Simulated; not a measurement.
{"material": "amorphous SiO₂/largely crystalline HfO₂ with an oxide layer of 75% Sr and 25% Mo", "family": "dipole layers between amorphous silica and largely crystalline hafnia", "design": {"dopant": "Sr", "codopant": "Mo", "share": 25}, "added_cations_1e14_per_cm2": {"Mo": 1.81, "Sr": 5.44}, "method": "Learned potentials made this structure. NEP89 quenched the two films, and PET-MAD relaxed them, and then, with every mass set to 25 u, melted the middle of the stack at 5000 K, held it at 3200 K for 4.5 ps, cooled it to 1400 K in 9 ps and then to 100 K, and relaxed it. r²SCAN at 500 eV (PAW, Γ point, dipole correction) then relaxed it for up to 12 steps, towards 0.12 eV/Å. Atoms tagged 0 stayed where the potentials put them, and those tagged 2 moved as one body. The undoped stacks' and crystalline oxides' values were calculated beforehand in the DFT code, with the same PAW files. A threshold shift is the vacuum step of a blank, which is the same stack with a layer of HfO₂, less this stack's.", "check_against_measurements": "This method missed its check: for six elements, differences between mean shifts were 0.32 V off, where 0.25 was allowed and predicting no change gives 0.44. That supports a large change's direction, and not its size. The other quantities are unchecked. No measured shift was compared for Mo. Measured with Sr alone, in other stacks: the most negative of five caps of unknown dose (Kirsch et al., Applied Physics Letters, 2008), whose shifts were 0.25 to 0.6 V in size (Sivasubramani et al., VLSI Symposium 2007).", "limits": "There is no silicon channel, gate metal or fixed charge, and the layer was put at the interface by hand. The potentials have no explicit long-range electrostatics. PET-MAD's energies favour large dipoles more than r²SCAN's do, so it probably exaggerates differences between layers. The slab's free faces can set its gap. The melt's height is fixed by an assumed volume for each oxide, which the added thickness mostly repeats.", "note": "This is one small glass. Its step scatters from glass to glass by 0.6 to 1.2 V, depending on the layer, so only the mean of many is a prediction. A state's shares are as the DFT code divides it among the atoms, and another division would give other shares.", "zero_of_the_shifts": "The blank only adds HfO₂ to HfO₂, which should shift nothing, yet its vacuum step lies 0.26 ± 0.05 V from that of the stack with no layer, for an unknown cause. So the zero of these shifts is unsure by about that much, and those from the blank were mostly more negative than the measured ones.", "threshold_shift_of_all_cells_V": {"mean": -0.851, "standard_error": 0.081, "cells": 127, "mean_from_the_stack_with_no_layer": -0.588}, "r2SCAN": {"vacuum_step_hafnia_less_silica_eV": 1.229, "slab_gap_eV": 2.144, "highest_filled_state_shares": {"Si": 0.0, "O": 0.96, "Hf": 0.04, "Sr": 0.0, "Mo": 0.0}, "lowest_empty_state_shares": {"Si": 0.01, "O": 0.39, "Hf": 0.02, "Sr": 0.01, "Mo": 0.57}, "threshold_shift_V": -1.626, "largest_force_left_eV_per_angstrom": 0.042, "dopants": {"Mo": {"effective_coordination_number": 4.06, "oxygen_bond_angstrom": 1.784, "share_of_its_oxygens_on_Si": 0.33, "share_of_its_oxygens_on_Hf": 0.11}, "Sr": {"effective_coordination_number": 5.81, "oxygen_bond_angstrom": 2.545, "share_of_its_oxygens_on_Si": 0.41, "share_of_its_oxygens_on_Hf": 0.52}}, "Si_O_Si_bridges": 43, "oxygens_on_one_Si": 10, "O_O_bonds": 0}, "structure_from_the_learned_potentials": {"cell_angstrom": [10.5, 10.5, 30.0], "elements": "Si O O Si Si Si Si O O Si Si O Si O O O O O O Si O O Si O O O O Si O Si O Si O O O O O O Si O O O Si O Si O Si Si O Si O Si Si O O Si O O O O O O O Si O Si O O O O O O O O O O Hf O O O O O O Hf Hf O Hf Hf Hf Hf O Hf O O Hf Hf Hf O O O O O O Hf Hf O O O O O O O Hf O O Hf O O O O O Hf O Hf O O O O O O O Hf O Hf O Hf Hf O O O Hf O Hf Hf Sr Sr O O O O O Sr Mo O Sr Sr O O Sr O Mo O O O", "tags": "11100111110010101000110110011010100010101011100001110010100110110111010111121121121111111211121121112122112111212211122121112212122112112111221111111111111111111111", "positions_angstrom": [[7.975, 9.857, 17.306], [2.263, 0.534, 14.954], [5.644, 6.103, 12.462], [3.596, 3.694, 6.399], [5.059, 10.08, 8.219], [8.954, 2.672, 11.28], [1.465, 5.96, 12.371], [8.451, 9.131, 9.945], [4.977, 1.706, 15.49], [9.716, 7.963, 12.616], [6.963, 6.134, 7.986], [6.933, 4.547, 8.277], [9.359, 10.222, 10.723], [4.485, 0.013, 5.009], [6.952, 9.862, 16.043], [4.47, 0.942, 7.523], [2.639, 0.499, 12.323], [0.477, 1.61, 7.666], [4.698, 9.013, 7.071], [1.615, 8.083, 6.858], [4.147, 7.28, 10.567], [10.113, 5.742, 9.155], [4.222, 6.594, 6.352], [8.658, 1.101, 11.246], [7.651, 3.496, 10.73], [10.227, 4.294, 7.008], [6.672, 10.283, 8.386], [4.706, 8.738, 10.971], [4.317, 4.726, 10.495], [5.058, 1.201, 6.006], [4.395, 9.498, 15.037], [3.952, 9.093, 5.608], [10.364, 0.132, 9.558], [4.401, 7.62, 5.071], [2.312, 8.982, 5.649], [0.42, 6.954, 6.786], [0.646, 7.323, 12.206], [8.428, 6.353, 7.284], [4.199, 3.407, 9.548], [5.656, 6.439, 7.094], [9.841, 9.509, 12.097], [4.059, 3.789, 7.947], [2.898, 2.041, 11.958], [3.202, 2.394, 10.398], [7.074, 3.212, 9.177], [4.502, 2.638, 5.555], [7.608, 0.792, 7.487], [0.862, 3.185, 7.483], [8.03, 2.126, 8.358], [7.561, 7.93, 10.522], [1.532, 9.883, 18.642], [0.4, 4.524, 9.883], [9.959, 5.845, 7.525], [2.048, 3.235, 6.383], [8.5, 7.217, 11.678], [10.395, 0.1, 7.92], [6.995, 6.948, 9.392], [1.39, 3.783, 8.91], [3.802, 5.15, 5.751], [4.468, 9.721, 9.689], [4.219, 2.546, 12.84], [8.996, 0.065, 7.058], [0.673, 5.1, 13.535], [4.345, 5.979, 11.555], [0.916, 9.347, 7.659], [0.438, 3.445, 13.486], [5.626, 2.607, 9.526], [6.326, 8.646, 11.279], [6.688, 1.162, 6.171], [10.069, 3.212, 10.292], [2.917, 7.122, 7.267], [9.448, 3.218, 12.747], [3.587, 10.147, 20.773], [1.453, 3.738, 20.281], [0.9, 7.991, 20.574], [6.703, 0.258, 24.991], [6.729, 5.637, 16.867], [10.042, 4.211, 17.729], [8.633, 6.034, 23.351], [7.132, 3.731, 17.818], [4.299, 0.192, 18.27], [9.897, 3.994, 22.61], [6.395, 8.384, 21.052], [5.057, 9.241, 17.092], [1.155, 5.032, 18.688], [4.344, 4.713, 20.46], [2.912, 1.298, 19.266], [5.11, 6.697, 20.437], [0.168, 2.403, 21.686], [5.231, 5.834, 23.861], [10.049, 5.548, 20.043], [5.548, 2.318, 22.031], [5.395, 5.727, 18.571], [3.544, 9.426, 23.819], [5.654, 10.068, 20.141], [10.311, 5.959, 22.062], [7.57, 7.612, 22.645], [3.676, 2.203, 21.014], [5.728, 7.398, 16.478], [4.952, 4.908, 16.199], [6.615, 4.836, 24.835], [1.34, 1.799, 18.019], [0.335, 7.535, 23.115], [5.463, 9.877, 23.801], [2.57, 8.384, 19.517], [3.549, 7.53, 21.429], [7.377, 2.701, 22.901], [6.144, 6.124, 22.097], [7.008, 4.034, 20.454], [0.492, 6.975, 17.993], [1.955, 2.497, 22.736], [9.509, 9.699, 19.968], [2.707, 0.569, 22.564], [6.029, 7.905, 23.971], [5.916, 1.67, 20.056], [9.527, 7.623, 19.173], [1.916, 8.53, 14.177], [6.348, 0.29, 22.184], [4.589, 4.121, 22.838], [4.737, 8.329, 19.128], [3.477, 6.566, 24.363], [2.894, 4.077, 21.731], [2.15, 5.113, 16.859], [10.378, 0.796, 19.005], [8.512, 9.292, 23.262], [9.856, 0.826, 22.706], [9.046, 8.632, 17.375], [8.868, 2.421, 24.94], [3.793, 2.875, 18.326], [1.804, 5.66, 22.329], [4.424, 1.312, 23.387], [8.562, 4.278, 19.27], [9.016, 7.507, 21.227], [8.145, 0.95, 23.822], [8.98, 0.669, 17.429], [10.175, 9.262, 21.949], [8.269, 4.077, 24.036], [6.832, 9.738, 18.481], [1.224, 0.915, 20.7], [2.822, 6.352, 19.097], [2.427, 7.693, 23.119], [1.422, 9.624, 22.867], [5.464, 3.588, 19.139], [3.805, 6.233, 17.248], [2.72, 2.818, 16.138], [8.686, 2.754, 16.082], [8.044, 5.238, 15.45], [0.35, 3.013, 14.991], [3.046, 6.008, 12.589], [6.224, 0.401, 13.306], [8.09, 6.228, 18.485], [7.633, 5.137, 13.075], [3.01, 9.832, 13.885], [1.278, 5.122, 11.036], [6.423, 8.498, 13.991], [0.956, 9.215, 16.424], [4.178, 9.07, 12.453], [3.167, 8.184, 17.102], [10.279, 5.959, 15.821], [9.243, 7.73, 14.108], [5.625, 1.903, 13.907], [7.017, 2.968, 14.041], [1.615, 2.851, 12.558], [9.506, 2.414, 19.95]]}, "structure_after_r2SCAN": {"cell_angstrom": [10.5, 10.5, 30.0], "elements": "Si O O Si Si Si Si O O Si Si O Si O O O O O O Si O O Si O O O O Si O Si O Si O O O O O O Si O O O Si O Si O Si Si O Si O Si Si O O Si O O O O O O O Si O Si O O O O O O O O O O Hf O O O O O O Hf Hf O Hf Hf Hf Hf O Hf O O Hf Hf Hf O O O O O O Hf Hf O O O O O O O Hf O O Hf O O O O O Hf O Hf O O O O O O O Hf O Hf O Hf Hf O O O Hf O Hf Hf Sr Sr O O O O O Sr Mo O Sr Sr O O Sr O Mo O O O", "tags": "11100111110010101000110110011010100010101011100001110010100110110111010111121121121111111211121121112122112111212211122121112212122112112111221111111111111111111111", "positions_angstrom": [[7.656, 9.868, 17.28], [2.088, 0.603, 14.809], [5.604, 6.149, 12.406], [3.596, 3.694, 6.399], [5.059, 10.08, 8.219], [8.918, 2.716, 11.254], [1.433, 5.95, 12.366], [8.388, 9.19, 9.95], [4.877, 1.781, 15.433], [9.669, 7.936, 12.569], [6.963, 6.134, 7.986], [6.933, 4.547, 8.277], [9.336, 10.24, 10.729], [4.485, 0.013, 5.009], [6.658, 9.855, 16.003], [4.47, 0.942, 7.523], [2.596, 0.512, 12.2], [0.477, 1.61, 7.666], [4.698, 9.013, 7.071], [1.615, 8.083, 6.858], [4.122, 7.264, 10.474], [10.141, 5.764, 9.144], [4.222, 6.594, 6.352], [8.684, 1.134, 11.271], [7.589, 3.495, 10.714], [10.227, 4.294, 7.008], [6.672, 10.283, 8.386], [4.633, 8.724, 10.946], [4.314, 4.718, 10.468], [5.058, 1.201, 6.006], [4.174, 9.526, 14.974], [3.952, 9.093, 5.608], [10.347, 0.126, 9.553], [4.401, 7.62, 5.071], [2.312, 8.982, 5.649], [0.42, 6.954, 6.786], [0.58, 7.278, 12.121], [8.428, 6.353, 7.284], [4.181, 3.396, 9.543], [5.656, 6.439, 7.094], [9.814, 9.493, 12.08], [4.059, 3.789, 7.947], [2.815, 2.068, 11.914], [3.148, 2.408, 10.351], [7.049, 3.204, 9.168], [4.502, 2.638, 5.555], [7.608, 0.792, 7.487], [0.862, 3.185, 7.483], [8.03, 2.126, 8.358], [7.505, 7.971, 10.506], [1.182, 9.833, 18.618], [0.38, 4.516, 9.872], [9.959, 5.845, 7.525], [2.048, 3.235, 6.383], [8.464, 7.224, 11.604], [10.395, 0.1, 7.92], [6.968, 6.994, 9.353], [1.39, 3.783, 8.91], [3.802, 5.15, 5.751], [4.434, 9.728, 9.666], [4.095, 2.646, 12.788], [8.996, 0.065, 7.058], [0.698, 5.103, 13.566], [4.312, 5.992, 11.501], [0.916, 9.347, 7.659], [0.37, 3.467, 13.469], [5.603, 2.582, 9.493], [6.254, 8.657, 11.258], [6.688, 1.162, 6.171], [9.984, 3.226, 10.196], [2.917, 7.122, 7.267], [9.403, 3.352, 12.671], [3.176, 10.081, 20.679], [1.107, 3.709, 20.163], [0.5, 7.956, 20.54], [6.254, 0.216, 24.931], [6.451, 5.629, 16.805], [9.78, 4.223, 17.655], [8.184, 5.993, 23.291], [6.849, 3.716, 17.721], [3.95, 0.176, 18.178], [9.448, 3.952, 22.55], [5.958, 8.34, 20.996], [4.748, 9.216, 17.061], [0.864, 5.055, 18.648], [3.987, 4.601, 20.39], [2.564, 1.267, 19.203], [4.684, 6.635, 20.367], [-0.282, 2.352, 21.657], [4.782, 5.793, 23.801], [9.727, 5.55, 19.973], [5.078, 2.294, 22.0], [5.103, 5.706, 18.51], [3.094, 9.384, 23.759], [5.277, 10.035, 20.098], [9.861, 5.921, 22.017], [7.12, 7.571, 22.585], [3.217, 2.114, 21.004], [5.459, 7.383, 16.41], [4.649, 4.877, 16.142], [6.166, 4.794, 24.775], [1.011, 1.706, 17.903], [-0.114, 7.494, 23.055], [5.014, 9.835, 23.741], [2.186, 8.361, 19.541], [3.136, 7.49, 21.388], [6.928, 2.659, 22.842], [5.69, 6.079, 22.035], [6.716, 4.082, 20.342], [0.226, 7.01, 17.965], [1.506, 2.456, 22.676], [9.146, 9.682, 19.919], [2.258, 0.528, 22.504], [5.58, 7.864, 23.911], [5.494, 1.679, 20.025], [9.207, 7.626, 19.12], [1.696, 8.595, 14.083], [5.899, 0.248, 22.124], [4.14, 4.08, 22.778], [4.368, 8.305, 19.047], [3.027, 6.524, 24.303], [2.461, 4.031, 21.664], [1.865, 5.115, 16.816], [10.042, 0.774, 18.956], [8.062, 9.25, 23.202], [9.406, 0.784, 22.646], [8.756, 8.666, 17.331], [8.419, 2.38, 24.88], [3.476, 2.836, 18.292], [1.355, 5.619, 22.269], [3.974, 1.27, 23.328], [8.27, 4.271, 19.183], [8.581, 7.47, 21.152], [7.696, 0.909, 23.762], [8.625, 0.699, 17.39], [9.723, 9.223, 21.917], [7.82, 4.036, 23.976], [6.506, 9.728, 18.452], [0.826, 0.911, 20.64], [2.563, 6.345, 19.057], [1.977, 7.652, 23.059], [0.973, 9.583, 22.807], [5.175, 3.57, 19.062], [3.523, 6.231, 17.18], [2.543, 2.844, 16.11], [8.481, 2.77, 16.042], [7.795, 5.258, 15.393], [0.184, 2.989, 14.945], [3.016, 6.026, 12.529], [5.979, 0.409, 13.238], [7.814, 6.224, 18.355], [7.574, 5.175, 13.045], [2.835, 9.862, 13.803], [1.23, 5.056, 11.063], [6.185, 8.48, 14.007], [0.747, 9.272, 16.369], [4.038, 9.005, 12.403], [2.89, 8.161, 16.925], [10.051, 5.978, 15.826], [9.177, 7.667, 14.044], [5.491, 1.95, 13.838], [6.945, 2.944, 13.894], [1.493, 2.814, 12.512], [9.152, 2.402, 19.869]]}, "run_times": ["melt and quench of 2 cells with the learned potential PET-MAD, 64 runs (164 atoms): 2,013 to 4,847 s each on 4 vCPUs (AMD EPYC, Intel Xeon).", "r²SCAN relaxation, 128 runs (164 atoms): 104 to 1,006 s each on 16 vCPUs (AMD EPYC, Intel Xeon).", "HSE06 single point, 4 runs (164 atoms): 482 to 941 s each on 16 vCPUs (AMD EPYC, Intel Xeon)."]}